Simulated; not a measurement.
{"formula": "Hf6FeSb2", "space_group": "P-62m", "property": "Mössbauer parameters", "of": {"nucleus": "121Sb"}, "method": {"name": "r²SCAN", "program": "dft", "known_error": "In our tests its isomer shifts missed 16 measured ones by 0.5 mm/s on average, and its quadrupole couplings missed 83 measured ones of various elements, three of them Sb's, by 10% in the median."}, "notes": ["The parameters are for atoms at rest. Velocities are for the γ ray of 37.13 keV. The coupling is eQVzz, for the ground level's tabulated quadrupole moment Q of −543 mb (Stone, IAEA, INDC(NDS)-0833, 2021).", "The hyperfine field rests on the calculated magnetic order, leaves out its orbital and dipolar parts, and isn't given as a value. At Sb in Pd₂MnSb it was 15% too large (Phys. Rev. C 13, OSTI 7362589).", "The isomer shift is against InSb, from the density at the nucleus by a straight line that is fitted to the measured shifts of 16 sites. In our tests that line put InSb itself at +0.47 mm/s, and not at zero. How well it ranks similar crystals hasn't been tested.", "Spin–orbit coupling is left out, which can move the gradients at and beside Hf and Sb. In our tests it moved some heavy elements' by next to nothing, and Bi's in Bi₂Se₃ by over half.", "The gradients are those of the magnetic state, whose order, uneven filling of the orbitals or slight distortion can give a site a gradient or an asymmetry that the structure's symmetry forbids.", "A range runs over a site's atoms, which the magnetic state makes differ.", "The remaining notes are on the crystal's structure and ground state.", "r²SCAN can give a metal moments that are too large, or that the real one lacks, and can choose the wrong order."], "caution": "The crystal's structure or ground state is in some doubt; see the notes after the results.", "values": {"sites": {"Sb": {"isomer_shift_mm_per_s": 2.36, "quadrupole_coupling_mm_per_s": 0.9, "Vzz_1e21_V_per_m2": -2.05, "asymmetry": {"from": 0.19, "to": 0.23}, "Vzz_axis": "along c", "contact_hyperfine_field_T": null}}}, "structure": {"cell": {"a": 7.702, "c": 3.605}, "sites": [["Hf", "3f", 0.3971, 0, 0], ["Hf", "3g", 0.7598, 0, 0.5], ["Fe", "1a", 0, 0, 0], ["Sb", "2d", "1/3", "2/3", 0.5]], "relaxed_in": "r²SCAN", "starting_structure": "a calculated one from the Materials Project"}, "ground_state": {"method": "r²SCAN", "program": "dft", "energy_above_hull_meV_per_atom": 0, "magnetic_order": "antiferromagnetic"}, "notes_on_the_results": {"notes": ["At Sb the calculation gives a contact hyperfine field of size 0.1 to 2.9 T.", "By Löwdin's projections, Sb's valence shell holds 1.42 s and 3.69 p electrons, of which the p orbital along the axis of Vzz holds 1.22 electrons, and the two across it 1.24 each on average. These counts move charge from anions to cations, so they compare only between sites with like neighbours, and to about 0.03 electron. In our tests an imbalance of under 0.2 electron followed the gradient poorly. In a few test crystals an s electron was worth about −19 mm/s of shift, and a p electron +1.", "The remaining notes are on the crystal's structure and ground state.", "In its magnetic order, a distortion shifts atoms by up to 0.07 Å, which is averaged out in the structure that is given."]}, "run_times": {"this_property": ["r²SCAN single point with electric field gradients, 2 runs (36 atoms, spin-polarised): 7.5 min (72 k-points) and 18 min (168 k-points) on 16 vCPUs (AMD EPYC).", "r²SCAN single point (36 atoms, 168 k-points, spin-polarised): 49 min on 16 vCPUs (AMD EPYC).", "Together these used 20 vCPU-hours."]}}